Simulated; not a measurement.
{"fragment": "Ru(dmbd)(CO)3", "formula": "RuC9H10O3", "covered_by": "CO*, 10 in the cell, or 5.9 a nm²", "abbreviations": {"dmbd": "2,3-dimethylbutadiene, C6H10"}, "face": "Ru(10-15)", "about": "Part of a network of reactions for the thermal atomic layer deposition of Ru on itself. The slab was cut from the crystal at rev-vdW-DF2's lattice (a = 2.711, c = 4.276 Å), and is 7.2 Å thick, with its lowest 50% of atoms held. It has narrow (0001) terraces, between steps of both close-packed sorts. In rev-vdW-DF2's tests of this slab with Cl, CO and an adatom, a finer k-mesh than the energies' moved an energy of adsorption by up to 0.01 eV (0.6%), a wider cell (where the site was the same) by 0.01 eV (0.6%), and more held layers by 0.13 eV (7.0%), where the percentages are of those energies' mean size.", "method": "Plane-wave PAW DFT in our DFT code. rev-vdW-DF2 made the structures and vibrations, from starts that learned potentials proposed, and r²SCAN+rVV10, optB88-vdW and RPBE are single points on those structures. optB88-vdW is close kin to rev-vdW-DF2, so their agreement shows little. RPBE has no dispersion, so it binds large fragments too weakly, to the slab and to each other. A star marks what is adsorbed. Energies are electronic, with no zero-point energy unless they say so. PET-MAD ran with D3 dispersion. The slab is Ru100, with its lowest 50 atoms held, in a cell of 1.69 nm² by 27.5 Å, with a dipole correction. Its k-mesh is 2×2 shifted for structures and 2×2 shifted for energies, which are extrapolated from a Gaussian smearing of 0.2 eV. Each energy had a search for lower electronic states. rev-vdW-DF2's also tested for a magnet, and the other methods have spin only where it found one. In a bond or a structure the slab's atoms are marked (s) and the layer's (l), and z is from the slab's highest atom under the layer alone. Atoms count as bonded within 1.22 times the sum of their covalent radii plus 0.1 Å, and hollows of different stacking aren't told apart. Wavenumbers are with the slab held still, so by the reduced mass the stretch of a bond to one of its atoms is too low, by up to about half where that atom is much the lighter. The layer is held still too, so the stretch of a heavy atom's bond to one of its light atoms can be several times too low. The layer's copies are spectators, and whatever the equation names is added to them. Every structure has that same count, which stay whole on the slab but are arranged anew, and its energy is taken against the layer alone, as its own search arranged it, which needn't be the lowest way. What is added can squeeze the spectators into the rest of a small cell, which can cost more than on a wide face at this coverage. Only a metal atom that is added, bare or in a complex, may bond to spectators, and not if one of its ligands is their like. Any other bond to one counts as another species, and so as another step. Whether such a layer would form, or last at a process's temperature, isn't tested here.", "the_layer_alone_in_rev-vdW-DF2": {"copies_by_their_bonds": {"C to 2 Ru": 10}}, "known_errors": ["Against 9 binding energies of H, O and small molecules on Ru, Rh and Ir, derived from measurements, the mean absolute error was 0.33 eV (29% of the mean size) in rev-vdW-DF2, 0.49 (43%) in r²SCAN+rVV10, 0.33 (29%) in optB88-vdW and 0.29 (25%) in RPBE. In rev-vdW-DF2, all of them were too strong. RPBE's error is mostly that of NH₃ and two alkanes, which it binds too weakly or not at all. In rev-vdW-DF2, 7 differences between them of over 0.2 eV (0.61 on average) were 25% off, and 100% had the right sign. So rev-vdW-DF2 missed our pass mark (0.2 eV and 25%, with differences under 50% off and 85% right in sign). Trends between faces are barely tested. No measured case had a halogen, a precursor or a large ligand, or was on Mo or a compound.", "In all 26 whole reactions that were checked against tabulated enthalpies (of metal halides, carbonyls and RuO₄), all four methods put the way from the gaseous precursor to the film too far uphill, by a mean 1.6 to 1.9 eV a molecule (47% to 57% of the mean size). Their spread doesn't show this error, and how it's shared among the steps is unknown.", "That check is of clean faces. Among spectators only two values were checked, water's binding among O on Ru and CO's barrier to burning among O on Rh (with 0.44 of a layer, against the measured 0.5), and the mean absolute error was 0.18 eV (20% of the mean size) in rev-vdW-DF2, 0.33 (37%) in r²SCAN+rVV10, 0.18 (21%) in optB88-vdW and 0.27 (30%) in RPBE. These are too few for a pass.", "A lower arrangement may exist. A fragment that is no step's reactant has seldom had such a start.", "Of 161 random states and tops on covered faces, a search twice as long from another seed found one lower by over 0.1 eV for 29 (18%), by 1.12 eV at most, and only a higher one for 25. It found one for 1 of the 2 that had none.", "In 14 random cases with no spin in the narrower cells, VASP's r²SCAN+rVV10 gave the saddles' heights over their two ends within 0.008 eV of this program's on average (1.0% of their mean size), and 0.04 eV at worst."], "search": "The learned potential PET-MAD relaxed 56 starts, and then 32 changes to the lowest. The starts brought the free molecule down onto the layer or into a hole in it, or took its poses from the clean face, so a lower form may lie behind a barrier. One more had DFT's state on the clean face, held while the spectators settled. Some were set aside, as it broke up (2 starts). Another learned potential relaxed the lowest again. DFT relaxed 6 of the proposed structures.", "reaction": "Ru(dmbd)(CO)3(g) → Ru(dmbd)(CO)3*", "its_energy_eV": {"covered": {"rev-vdW-DF2": -4.36, "r²SCAN+rVV10": -5.19, "optB88-vdW": -4.26, "RPBE": -0.3, "range": "4.89 eV, 139% of their mean size (0.93 eV without RPBE)", "signs": "agree"}, "clean": {"rev-vdW-DF2": -4.85, "r²SCAN+rVV10": -5.6, "optB88-vdW": -4.67, "RPBE": -1.89}}, "rise_from_the_clean_face_eV": {"rev-vdW-DF2": 0.49, "r²SCAN+rVV10": 0.4, "optB88-vdW": 0.41, "RPBE": 1.59, "range": "1.19 eV, 165% of their mean size (0.09 eV without RPBE)", "signs": "agree"}, "in_rev-vdW-DF2": {"bonded": "Ru to 5 Ru; C to 2 Ru (×2); C to 1 Ru (×2); O to 1 Ru (×2)", "bonded_on_the_clean_face": "Ru to 5 Ru; C to 2 Ru (×2); C to 1 Ru (×2); O to 1 Ru (×2)", "bonds_to_the_slab_Å": {"Ru1–Ru(s)": [2.68, 2.76, 2.77, 2.78, 2.91], "C2–Ru(s)": [2.25, 2.29], "C5–Ru(s)": [2.2], "C18–Ru(s)": [2.03], "O19–Ru(s)": [2.3], "C22–Ru(s)": [2.14, 2.33], "O23–Ru(s)": [2.22]}, "own_bonds_Å": {"C2–C5": 1.46, "C5–C6": 1.51, "C5–C10": 1.44, "Ru1–C11": 2.23, "C10–C11": 1.44, "C10–C14": 1.5, "Ru1–C18": 2.04, "C18–O19": 1.22, "Ru1–C20": 1.91, "C20–O21": 1.15, "Ru1–C22": 2.0, "C22–O23": 1.23}, "bader_charge_e": -0.81, "bader_charges_e": {"Ru1": 0.52, "C2": -0.25, "C5": -0.08, "C6": 0.03, "C10": -0.04, "C11": -0.12, "C14": 0.01, "C18": 0.55, "O19": -1.09, "C20": 0.95, "O21": -1.08, "C22": 0.51, "O23": -1.08}, "work_function_eV": {"the_layer_alone": 6.59, "with_it": 5.75}, "wavenumbers_cm-1": "64 72 94 104 109 119 139 143 155 164 176 201 211 221 232 271 299 324 348 352 375 379 401 419 429 444 451 465 477 496 508 530 581 686 716 781 888 954 966 970 981 999 1013 1041 1175 1206 1290 1346 1354 1361 1381 1407 1411 1434 1450 1464 1513 1551 1998 2709 2909 2918 2958 3003 3010 3044 3061 3063 3083", "to_the_nearest_spectators_Å": ["H9–O(l) 2.50", "H15–C(l) 2.69", "H3–C(l) 2.75"], "structure_Å": "Ru1 0.00 0.00 0.76; C2 3.25 -1.70 1.64; H3 4.19 -2.29 1.82; H4 2.38 -2.22 2.04; C5 3.45 -0.29 1.97; C6 4.85 0.22 2.21; H7 5.11 0.12 3.28; H8 5.59 -0.35 1.63; H9 4.96 1.28 1.94; C10 2.33 0.50 2.40; C11 1.05 -0.07 2.73; H12 1.03 -1.13 3.01; H13 0.47 0.54 3.43; C14 2.56 1.92 2.83; H15 3.30 2.45 2.22; H16 2.95 1.90 3.86; H17 1.63 2.50 2.85; C18 -0.19 2.02 0.91; O19 -0.66 3.02 1.44; C20 -1.43 -0.36 1.97; O21 -2.12 -0.57 2.87; C22 0.30 -1.95 0.47; O23 0.30 -3.03 1.07; Ru(s) -0.59 1.06 -1.63; Ru(s) 0.71 -1.37 -1.54; Ru(s) -1.91 -1.22 -0.85; Ru(s) 1.47 2.11 -0.26; Ru(s) 2.76 -0.32 -0.12; Ru(s) 3.94 -2.72 -0.23; Ru(s) 0.08 4.45 -0.21; Ru(s) -0.58 -3.65 -0.87; O(l) 7.18 2.24 2.56; C(l) 2.99 4.78 0.91; C(l) 6.76 -2.79 0.97"}, "doubts": ["Some of these results are doubtful; see the notes after them."], "notes_on_the_results": {"doubts": ["On PET-MAD 18 of 112 starts of Ru(dmbd)(CO)3* on the clean face broke up, so it may split as it lands. Its state is only the lowest that stayed whole."]}, "run_times": ["a search for a fragment's layers with the learned potential PET-MAD (170 atoms): 7,143 s on 16 vCPUs (AMD EPYC).", "anneals by molecular dynamics, and relaxations with a learned potential, and not DFT (120 atoms): 60 s on one shared H100.", "relaxations with a learned potential, and not DFT, 2 runs (120 to 143 atoms): 2 s each on one shared H100.", "rev-vdW-DF2 relaxation of a slab in our DFT code, 10 runs (120 to 143 atoms): 551 to 1,529 s each on 16 vCPUs (AMD EPYC, Intel Xeon).", "rev-vdW-DF2 single point on a slab in our DFT code, with a search for lower electronic states, 7 runs (120 to 143 atoms): 62 to 3,082 s each on 16 vCPUs (AMD EPYC, Intel Xeon).", "a search for a fragment's poses with the learned potential PET-MAD (123 atoms): 3,363 s on 16 vCPUs (Intel Xeon).", "a search for a fragment's poses among spectators with the learned potential PET-MAD (143 atoms): 1,599 s on 16 vCPUs (AMD EPYC).", "a search for spectators' places around a held fragment with the learned potential PET-MAD (143 atoms): 314 s on 16 vCPUs (Intel Xeon).", "r²SCAN+rVV10 single point on a slab in our DFT code, with a search for lower electronic states, 4 runs (120 to 143 atoms): 340 to 522 s each on 16 vCPUs (AMD EPYC, Intel Xeon).", "optB88-vdW single point on a slab in our DFT code, with a search for lower electronic states, 4 runs (120 to 143 atoms): 81 to 191 s each on 16 vCPUs (AMD EPYC, Intel Xeon).", "RPBE single point on a slab in our DFT code, with a search for lower electronic states, 4 runs (120 to 143 atoms): 72 to 140 s each on 16 vCPUs (AMD EPYC, Intel Xeon).", "rev-vdW-DF2 force constants of an adsorbate by finite differences in our DFT code, 4 runs (143 atoms): 1,367 to 2,431 s each on 16 vCPUs (AMD EPYC).", "rev-vdW-DF2 relaxation with a molecule's height held in our DFT code, with the learned potential PET-MAD choosing the steps, 2 runs (143 atoms): 767 to 1,110 s each on 16 vCPUs (AMD EPYC, Intel Xeon)."]}